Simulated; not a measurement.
{"formula": "Nb3Se5Cl7", "space_group": "P2_1/m", "property": "relaxed structure and ground state", "method": {"name": "LAK", "program": "VASP 6.6.1", "in_general": "The crystal is relaxed with density functional theory in VASP, a plane-wave PAW code, using LAK, a meta-GGA functional, with spin. DFT starts from a learned potential's guess (PET-MAD or PET-OMat) where that lies near the starting structure, and from the starting structure too where the guess goes far. A few collinear magnetic orders are tried wherever a moment survives, and the relaxation keeps the starting symmetry unless such an order lowers it. All this is at 0 K, for perfectly ordered crystals, without zero-point energy, spin–orbit coupling, a Hubbard U or long-range dispersion forces. VASP gives the energies, forces and stresses, and our own optimiser moves the atoms and the cell, with the stress corrected for the finite cutoff."}, "structure": {"cell": {"a": 7.958, "b": 12.873, "c": 8.157, "beta": 106.71}, "sites": [["Nb", "2e", 0.0942, 0.25, 0.0176], ["Nb", "4f", 0.4761, 0.1084, 0.441], ["Se", "2e", 0.0652, 0.25, 0.7325], ["Se", "4f", 0.2201, 0.5291, 0.3823], ["Se", "4f", 0.3266, 0.0257, 0.6622], ["Cl", "2e", 0.2194, 0.25, 0.3782], ["Cl", "2e", 0.5585, 0.25, 0.684], ["Cl", "2e", 0.6618, 0.25, 0.3449], ["Cl", "4f", 0.0984, 0.6182, 0.9539], ["Cl", "4f", 0.3431, 0.1171, 0.0961]], "relaxed_in": "LAK", "starting_structure": "a measured one from the Crystallography Open Database", "before_relaxation": {"space_group": "P2_1/m", "cell": {"a": 7.599, "b": 12.675, "c": 8.051, "beta": 106.27}, "sites": [["Nb", "2e", 0.0939, 0.25, 0.0223], ["Nb", "4f", 0.4767, 0.11, 0.4392], ["Se", "2e", 0.0697, 0.25, 0.7369], ["Se", "4f", 0.213, 0.5303, 0.3756], ["Se", "4f", 0.315, 0.0265, 0.657], ["Cl", "2e", 0.2108, 0.25, 0.375], ["Cl", "2e", 0.5545, 0.25, 0.6819], ["Cl", "2e", 0.6762, 0.25, 0.3532], ["Cl", "4f", 0.1094, 0.6164, 0.9596], ["Cl", "4f", 0.354, 0.1182, 0.0983]]}}, "values": {"volume_Å3_per_atom": 26.68, "density_g_per_cm3": 3.82, "formation_energy_eV_per_atom": -1.267, "band_gap_eV": 1.54, "least_direct_gap_eV": 1.57, "magnetic_order": "none"}, "measured": ["Measured at an unlisted temperature: a = 7.599 Å, b = 12.675 Å, c = 8.051 Å and β = 106.27° (Rijnsdorp and Jellinek, Journal of Solid State Chemistry 28, 149, 1979; COD 1525157). The relaxed volume is 7.5% larger. In the measured cell, the relaxed fractional coordinates put every atom within 0.12 Å of its measured place."], "notes_on_the_results": {"notes": ["Relaxed Nb₃Se₅Cl₇: space group P2_1/m, 30 atoms in the primitive cell, 26.68 Å³ per atom, 3.82 g/cm³", "Neighbours: Nb1 has 1 Se at 2.27 Å and 5 Cl (2 at 2.34, 2 at 2.56 and 1 at 2.82 Å) [NbSeCl₅ octahedron, uneven bonds, angles 74 to 103°]. Nb2 has 4 Cl at 2.61 to 2.71 Å, 4 Se (1 at 2.63, 2 at 2.64 and 1 at 2.65 Å) and 1 Nb at 2.94 Å. Se1 has 1 Nb at 2.27 Å. Se2 and Se3 have 1 Se at 2.31 Å and 2 Nb at 2.63 to 2.65 Å. Cl1 has 3 Nb (2 at 2.68 and 1 at 2.82 Å). Cl2, Cl3 and Cl5 have 2 Nb at 2.56 to 2.71 Å (88 to 109° apart). Cl4 has 1 Nb at 2.34 Å.", "The strongest bonds, judged by their lengths, form chains, and the shortest contact between those is Se–Cl at 3.45 Å.", "Formation energy: −1.267 eV per atom, from bcc Nb (space group Im-3m), trigonal Se (space group P3_121) and Cl₂ molecules.", "Magnetism: no moments survive from a start with parallel spins.", "Band gap (LAK): 1.54 eV, indirect, from the zone-boundary point k = (0.5, 0, −0.5) to the zone-boundary point k = (0, 0, 0.5). The least direct gap is 1.57 eV, at the zone-boundary point k = (0.5, 0, 0). Here k is in the reciprocal axes of the conventional cell."]}, "run_times": {"this_calculation": ["VASP, LAK single point (30 atoms, 8 k-points, spin-polarised, light settings): 6.1 min on 16 vCPUs (Intel Xeon).", "The learned potential PET-OMat, finite-difference Hessian to precondition DFT's relaxation, 2 runs (30 atoms): 10 to 14 s each on 4 vCPUs (Intel Xeon).", "VASP, LAK relaxation (30 atoms, 8 k-points, 7 steps): 20 min on 16 vCPUs (Intel Xeon).", "VASP, LAK relaxation (30 atoms, 36 k-points, 3 steps): 11 min on 32 vCPUs (Intel Xeon).", "VASP, LAK single point with band energies (30 atoms, 12 k-points, bands at 147 k-points): 60 min on 16 vCPUs (AMD EPYC).", "Together these used 29 vCPU-hours."]}}